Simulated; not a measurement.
{"formula": "In2O3", "space_group": "Pnma", "property": "infrared spectrum", "method": {"name": "r²SCAN, from the harmonic vibrations at Γ and the Born charges", "program": "dft", "known_error": "In our tests of r²SCAN on 200 measured infrared and Raman lines of 41 crystals, half of the frequencies were within 1.6% and nine in ten within 7%, soft ones worst, but no intensity was compared with a measurement."}, "notes": ["By symmetry, the optical modes are 10Ag + 5B1g + 10B2g + 5B3g, seen in Raman spectra alone; 9B1u + 4B2u + 9B3u, seen in infrared spectra alone; and 5Au, seen in neither.", "Only a few kinds of bond are examined in naming a mode's motion, so it may also stretch others.", "The lines are at their harmonic, transverse frequencies, and a negative one is imaginary. Stability away from Γ wasn't calculated. Intensities are areas, averaged over directions and for a mole of the formula as it's written. A relative one has the largest as 100, and is null where symmetry forbids the line. Brackets give the direction of the field that is absorbed. Only the main shares of the kinetic energy are given.", "The remaining notes are on the crystal's structure and ground state.", "The gap of an oxide of Zn, Cd, In or tetravalent Sn in r²SCAN is often half the real one."], "caution": "Some of these results are doubtful; see the notes after them.", "structure": {"cell": {"a": 5.733, "b": 3.162, "c": 13.083}, "sites": [["In", "4c", 0.2022, 0.25, 0.1863], ["In", "4c", 0.2607, 0.25, 0.9465], ["O", "4c", 0.0181, 0.25, 0.4078], ["O", "4c", 0.1505, 0.25, 0.7766], ["O", "4c", 0.3802, 0.25, 0.5669]], "relaxed_in": "r²SCAN", "starting_structure": "a calculated one from the Open Quantum Materials Database"}, "values": {"infrared_active_lines": 22, "strongest_line_cm-1": null, "as_calculated_for_the_unstable_structure": {"strongest_line_cm-1": 336, "its_intensity_km_per_mol": 915, "total_intensity_km_per_mol": 3675, "highest_polar_longitudinal_frequency_cm-1": 649, "lines": [{"frequency_cm-1": -133, "symmetry": "Au", "relative_intensity": null, "raman_active": false, "kinetic_energy": "In 62%, O 38%"}, {"frequency_cm-1": -126, "symmetry": "B3g", "relative_intensity": null, "raman_active": true, "kinetic_energy": "In 66%, O 34%"}, {"frequency_cm-1": 54, "symmetry": "B1g", "relative_intensity": null, "raman_active": true, "kinetic_energy": "In 86%"}, {"frequency_cm-1": 67, "symmetry": "Au", "relative_intensity": null, "raman_active": false, "kinetic_energy": "In 81%, O 19%"}, {"frequency_cm-1": 69, "symmetry": "Ag", "relative_intensity": null, "raman_active": true, "kinetic_energy": "In 92%"}, {"frequency_cm-1": 72, "symmetry": "B3u (∥ a)", "relative_intensity": 19, "raman_active": false, "kinetic_energy": "In 63%, O 37%"}, {"frequency_cm-1": 80, "symmetry": "B2u (∥ b)", "relative_intensity": 9, "raman_active": false, "kinetic_energy": "O 69%, In 31%"}, {"frequency_cm-1": 84, "symmetry": "B1u (∥ c)", "relative_intensity": 0, "raman_active": false, "kinetic_energy": "In 88%"}, {"frequency_cm-1": 100, "symmetry": "Ag", "relative_intensity": null, "raman_active": true, "kinetic_energy": "In 85%, O 15%"}, {"frequency_cm-1": 111, "symmetry": "B2g", "relative_intensity": null, "raman_active": true, "kinetic_energy": "In 98%"}, {"frequency_cm-1": 114, "symmetry": "B3g", "relative_intensity": null, "raman_active": true, "kinetic_energy": "In 92%"}, {"frequency_cm-1": 114, "symmetry": "B2u (∥ b)", "relative_intensity": 4, "raman_active": false, "kinetic_energy": "In 64%, O 36%"}, {"frequency_cm-1": 121, "symmetry": "B1g", "relative_intensity": null, "raman_active": true, "kinetic_energy": "In 93%"}, {"frequency_cm-1": 134, "symmetry": "B1u (∥ c)", "relative_intensity": 35, "raman_active": false, "kinetic_energy": "O 92%"}, {"frequency_cm-1": 142, "symmetry": "Ag", "relative_intensity": null, "raman_active": true, "kinetic_energy": "In 62%, O 38%"}, {"frequency_cm-1": 142, "symmetry": "B2g", "relative_intensity": null, "raman_active": true, "kinetic_energy": "In 87%"}, {"frequency_cm-1": 153, "symmetry": "B3u (∥ a)", "relative_intensity": 7, "raman_active": false, "kinetic_energy": "In 91%"}, {"frequency_cm-1": 162, "symmetry": "B3u (∥ a)", "relative_intensity": 13, "raman_active": false, "kinetic_energy": "In 67%, O 33%"}, {"frequency_cm-1": 173, "symmetry": "B2g", "relative_intensity": null, "raman_active": true, "kinetic_energy": "In 97%"}, {"frequency_cm-1": 176, "symmetry": "B1u (∥ c)", "relative_intensity": 10, "raman_active": false, "kinetic_energy": "In 91%"}, {"frequency_cm-1": 178, "symmetry": "Au", "relative_intensity": null, "raman_active": false, "kinetic_energy": "O 85%, In 15%", "motion": "stretches In–O"}, {"frequency_cm-1": 200, "symmetry": "B2g", "relative_intensity": null, "raman_active": true, "kinetic_energy": "In 60%, O 40%"}, {"frequency_cm-1": 213, "symmetry": "B1u (∥ c)", "relative_intensity": 13, "raman_active": false, "kinetic_energy": "In 89%"}, {"frequency_cm-1": 215, "symmetry": "B3u (∥ a)", "relative_intensity": 15, "raman_active": false, "kinetic_energy": "In 65%, O 35%"}, {"frequency_cm-1": 222, "symmetry": "Ag", "relative_intensity": null, "raman_active": true, "kinetic_energy": "In 66%, O 34%"}, {"frequency_cm-1": 249, "symmetry": "Ag", "relative_intensity": null, "raman_active": true, "kinetic_energy": "In 81%, O 19%"}, {"frequency_cm-1": 256, "symmetry": "B1g", "relative_intensity": null, "raman_active": true, "kinetic_energy": "O 95%", "motion": "stretches In–O"}, {"frequency_cm-1": 284, "symmetry": "B3g", "relative_intensity": null, "raman_active": true, "kinetic_energy": "O 67%, In 33%", "motion": "stretches In–O"}, {"frequency_cm-1": 284, "symmetry": "Au", "relative_intensity": null, "raman_active": false, "kinetic_energy": "O 67%, In 33%", "motion": "stretches In–O"}, {"frequency_cm-1": 291, "symmetry": "B1u (∥ c)", "relative_intensity": 67, "raman_active": false, "kinetic_energy": "O 76%, In 24%", "motion": "stretches In–O"}, {"frequency_cm-1": 297, "symmetry": "B3u (∥ a)", "relative_intensity": 0, "raman_active": false, "kinetic_energy": "O 94%"}, {"frequency_cm-1": 298, "symmetry": "B2g", "relative_intensity": null, "raman_active": true, "kinetic_energy": "O 61%, In 39%"}, {"frequency_cm-1": 309, "symmetry": "B3g", "relative_intensity": null, "raman_active": true, "kinetic_energy": "O 97%", "motion": "stretches In–O"}, {"frequency_cm-1": 322, "symmetry": "Ag", "relative_intensity": null, "raman_active": true, "kinetic_energy": "O 97%"}, {"frequency_cm-1": 336, "symmetry": "B2u (∥ b)", "relative_intensity": 100, "raman_active": false, "kinetic_energy": "O 86%", "motion": "stretches In–O"}, {"frequency_cm-1": 352, "symmetry": "B1g", "relative_intensity": null, "raman_active": true, "kinetic_energy": "O 90%", "motion": "stretches In–O"}, {"frequency_cm-1": 380, "symmetry": "Ag", "relative_intensity": null, "raman_active": true, "kinetic_energy": "O 96%", "motion": "stretches In–O"}, {"frequency_cm-1": 382, "symmetry": "B3u (∥ a)", "relative_intensity": 57, "raman_active": false, "kinetic_energy": "O 89%", "motion": "stretches In–O"}, {"frequency_cm-1": 398, "symmetry": "B1u (∥ c)", "relative_intensity": 6, "raman_active": false, "kinetic_energy": "O 90%", "motion": "stretches In–O"}, {"frequency_cm-1": 413, "symmetry": "B2g", "relative_intensity": null, "raman_active": true, "kinetic_energy": "O 98%"}, {"frequency_cm-1": 426, "symmetry": "B1u (∥ c)", "relative_intensity": 0, "raman_active": false, "kinetic_energy": "O 96%"}, {"frequency_cm-1": 429, "symmetry": "B3u (∥ a)", "relative_intensity": 5, "raman_active": false, "kinetic_energy": "O 96%", "motion": "stretches In–O"}, {"frequency_cm-1": 455, "symmetry": "B2g", "relative_intensity": null, "raman_active": true, "kinetic_energy": "O 92%", "motion": "stretches In–O"}, {"frequency_cm-1": 485, "symmetry": "Ag", "relative_intensity": null, "raman_active": true, "kinetic_energy": "O 98%", "motion": "stretches In–O"}, {"frequency_cm-1": 488, "symmetry": "Au", "relative_intensity": null, "raman_active": false, "kinetic_energy": "O 91%", "motion": "stretches In–O"}, {"frequency_cm-1": 490, "symmetry": "B2g", "relative_intensity": null, "raman_active": true, "kinetic_energy": "O 98%", "motion": "stretches In–O"}, {"frequency_cm-1": 491, "symmetry": "B2u (∥ b)", "relative_intensity": 21, "raman_active": false, "kinetic_energy": "O 92%", "motion": "stretches In–O"}, {"frequency_cm-1": 516, "symmetry": "B3g", "relative_intensity": null, "raman_active": true, "kinetic_energy": "O 94%", "motion": "stretches In–O"}, {"frequency_cm-1": 517, "symmetry": "Ag", "relative_intensity": null, "raman_active": true, "kinetic_energy": "O 97%", "motion": "stretches In–O"}, {"frequency_cm-1": 518, "symmetry": "B1g", "relative_intensity": null, "raman_active": true, "kinetic_energy": "O 94%", "motion": "stretches In–O"}, {"frequency_cm-1": 529, "symmetry": "B3u (∥ a)", "relative_intensity": 3, "raman_active": false, "kinetic_energy": "O 92%", "motion": "stretches In–O"}, {"frequency_cm-1": 574, "symmetry": "B1u (∥ c)", "relative_intensity": 0, "raman_active": false, "kinetic_energy": "O 97%", "motion": "stretches In–O"}, {"frequency_cm-1": 580, "symmetry": "B2g", "relative_intensity": null, "raman_active": true, "kinetic_energy": "O 96%", "motion": "stretches In–O"}, {"frequency_cm-1": 590, "symmetry": "B2g", "relative_intensity": null, "raman_active": true, "kinetic_energy": "O 95%", "motion": "stretches In–O"}, {"frequency_cm-1": 592, "symmetry": "Ag", "relative_intensity": null, "raman_active": true, "kinetic_energy": "O 98%", "motion": "stretches In–O"}, {"frequency_cm-1": 603, "symmetry": "B1u (∥ c)", "relative_intensity": 3, "raman_active": false, "kinetic_energy": "O 99%", "motion": "stretches In–O"}, {"frequency_cm-1": 620, "symmetry": "B3u (∥ a)", "relative_intensity": 12, "raman_active": false, "kinetic_energy": "O 97%", "motion": "stretches In–O"}]}}, "ground_state": {"method": "r²SCAN", "program": "dft", "energy_above_hull_meV_per_atom": 223, "magnetic_order": "none"}, "notes_on_the_results": {"notes": ["No line or strength counts as a value, since the structure is unstable.", "The Born charges, as means over directions and each element's atoms, are 3.52 for In and −2.34 for O.", "An imaginary frequency means that in r²SCAN the crystal would distort along that vibration. Moving the atoms along the vibration at 133i cm⁻¹ would lower the space group to P2_12_12_1.", "The remaining notes are on the crystal's structure and ground state.", "The crystal lies 223 meV per atom above another structure of this formula, a measured one (COD 2310009) in space group Ia-3."]}, "run_times": {"this_property": ["r²SCAN DFPT Γ-point phonons, permittivity and Born charges with their ground state (20 atoms, 100 k-points, 448-point k-mesh for the density and further k-points of its own for the field's response): 4.6 min on 16 vCPUs (AMD EPYC)."]}}